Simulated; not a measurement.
{"formula": "PdSCl2", "space_group": "P-1", "property": "relaxed structure and formation energy", "method": {"name": "r²SCAN+rVV10", "program": "dft", "known_error": "On crystals of molecules or chains in our tests, it missed measured formation enthalpies by 0.07 eV per atom and volumes by 3% on average. Its competing phases and elements may have used any of our builds. Put on one zero, their energies agreed within 0.13 meV per atom in nine of ten, but about one magnetic run in fifty ended in another state."}, "notes": ["The hull is built from a list of measured and predicted phases of these elements, in the same method. Most of those were relaxed by a learned potential and then loosely by DFT, which in a few left the potential's cell as it was.", "In our tests the cohesive energies of 22 transition metals missed by 0.4 eV per atom on average, and a compound carries its elements' errors in proportion.", "A label such as Cl1 counts that element's sites, in the structure's order.", "Our list of phases has no other structure of this formula, so none was compared.", "In our tests on compounds of Rh, Ir, Pd, Pt or Au with oxygen or a halogen, the gap in r²SCAN+rVV10 was typically 30 to 50% narrower than HSE06's, which may itself be too wide."], "values": {"formation_energy_eV_per_atom": -0.529, "energy_above_hull_meV_per_atom": 14, "cohesive_energy_eV_per_atom": 3.07, "band_gap_eV": 1.58, "gap_is_direct": false, "least_direct_gap_eV": 1.62, "density_g_per_cm3": 3.91, "volume_Å3_per_atom": 22.25, "magnetic_order": "none", "dimensions_of_bonding": 1, "is_polar": false, "nearest_neighbours_Å": {"S–Cl": 2.06, "Pd–S": 2.27, "Pd–Cl": 2.39}, "neighbours": {"Pd": "3 S (2 at 2.27 and 1 at 3.09 Å) and 3 Cl (2 at 2.39 and 1 at 3.30 Å) [PdS₂Cl₂ square, angles 83 to 96°; 2 more Cl at 3.42 to 3.48 Å]", "S": "1 Cl at 2.06 Å and 3 Pd (2 at 2.27 and 1 at 3.09 Å)", "Cl1": "1 S at 2.06 Å", "Cl2": "3 Pd (2 at 2.39 and 1 at 3.30 Å, the nearest two 93° apart)"}, "shortest_distances_of_other_pairs_Å": {"Pd–Pd": 3.39}, "lowest_mixture_of_other_formulas": [{"formula": "PdSCl", "space_group": "C2/m", "share_of_atoms": 0.5, "formation_energy_eV_per_atom": -0.555, "structure_is_from": "Alexandria"}, {"formula": "PdCl3", "space_group": "C2/c", "share_of_atoms": 0.333, "formation_energy_eV_per_atom": -0.661, "structure_is_by_analogy": true}, {"formula": "S2Cl2", "space_group": "Fdd2", "share_of_atoms": 0.167, "formation_energy_eV_per_atom": -0.269, "structure_is_from": "the Materials Project"}], "energy_above_that_mixture_meV_per_atom": 14}, "structure": {"cell": {"a": 3.979, "b": 6.421, "c": 7.63, "alpha": 69.77, "beta": 79.67, "gamma": 78.66}, "sites": [["Pd", "2i", 0.2542, 0.2553, -0.0001], ["S", "2i", 0.1274, 0.4838, 0.1798], ["Cl", "2i", 0.1556, 0.693, 0.5803], ["Cl", "2i", 0.3871, 0.0348, 0.7935]], "relaxed_in": "r²SCAN+rVV10", "before_relaxation": {"source": "a calculated one, made by putting other elements into a structure from the Materials Project or the Crystallography Open Database and relaxing it with the learned potential PET-OMat", "space_group": "P-1", "cell": {"a": 4.461, "b": 6.675, "c": 8.672, "alpha": 69.8, "beta": 78.5, "gamma": 73.73}, "sites": [["Pd", "2i", 0.2492, 0.2521, 0.0006], ["S", "2i", 0.108, 0.4829, 0.1565], ["Cl", "2i", 0.1406, 0.6696, 0.6286], ["Cl", "2i", 0.4133, 0.0359, 0.8155]]}}, "notes_on_the_results": {"notes": ["DFT reaches this structure both by itself and after a learned potential has taken the relaxation's first steps. No distortion of lower symmetry was looked for, except any that an order of spins or orbitals brings, so the crystal may be unstable against one.", "Through its 3 Cl, Pd shares edges with 2 Pd, and corners with 2 Pd (Pd–Cl–Pd 87°). That count leaves out S.", "The strongest bonds, judged by their lengths, form chains, and the shortest contact between those is Pd–S at 3.09 Å.", "The formation energy is relative to fcc Pd (ferromagnetic in r²SCAN+rVV10, unlike the real metal; the moments lower that metal by about 10 meV per Pd atom), orthorhombic S₈ and Cl₂ molecules.", "No moments survive from a start with parallel spins.", "The band gap is indirect, from a point near k = (0.36, 0.36, 0.23) to a point near k = (−0.44, 0.1, 0.12). The least direct gap lies at a point near k = (0.19, −0.28, 0.16). Here k is in the reciprocal axes of the conventional cell."]}, "run_times": {"relaxation_and_ground_state": ["r²SCAN+rVV10 single point, 2 runs (8 atoms, spin-polarised): 13 s (60 k-points) and 18 s (48 k-points) on 4 vCPUs (Intel Xeon).", "r²SCAN+rVV10 relaxation, 5 runs (8 atoms): from 7 s (60 k-points, 2 steps) to 21 s (60 k-points, 9 steps) on 16 vCPUs (Intel Xeon), summing to 60 s.", "r²SCAN+rVV10 single point with band energies, 2 runs (8 atoms, 60 k-points): 8 s (bands at 99 k-points) and 10 s (bands at 216 k-points) on 16 vCPUs.", "r²SCAN+rVV10 single point with band energies (8 atoms, 60 k-points, bands at 45 k-points): 13 s on 4 vCPUs (Intel Xeon).", "Together these used 24 vCPU-minutes."]}}